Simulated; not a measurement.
{"formula": "WOBr4", "space_group": "I4", "property": "large polarons", "method": {"name": "r²SCAN+rVV10, by Fröhlich's model and Feynman's solution of it, from the band masses, the Born charges and the vibrations at Γ, with the response to a field in r²SCAN", "program": "dft", "known_error": "In our tests on six simple semiconductors and halides, the electrons' coupling lay within 20% of the value that follows from measurements in five (listed by Devreese, arXiv:cond-mat/0004497) and was half of it in CuCl (whose measured phonon we took from memory), and holes, edges of d or f bands and compounds of Pb, Bi or Po weren't tested."}, "notes": ["Spin–orbit coupling is left out. Where an edge is made of the levels of W or Br, other than s levels, it can change that carrier's mass severalfold, and the other values change with the mass.", "Masses are in electron masses, at the polar phonons' energy from each band edge, and α is the Fröhlich coupling. The model leaves out short-range forces, which can trap a carrier whatever its α.", "Here k is in the reciprocal vectors of the cell that is given.", "The remaining notes are on the crystal's structure and ground state.", "The gap of a halide in r²SCAN+rVV10 is typically 25 to 35% too narrow, by our tests.", "With spin–orbit coupling a gap in r²SCAN+rVV10 is usually too narrow, so it needn't be nearer the real one than the gap without."], "caution": "Some of these results are doubtful; see the notes after them.", "values": {"electron_frohlich_coupling": 1.21, "electron_polaron_binding_meV": 48, "electron_polaron_mass_m_e": 1.4, "hole_frohlich_coupling": null, "hole_polaron_binding_meV": null, "hole_polaron_mass_m_e": null, "mean_longitudinal_polar_phonon_meV": 37}, "structure": {"cell": {"a": 9.03, "c": 3.85}, "sites": [["W", "2a", 0, 0, 0], ["O", "2a", 0, 0, 0.4557], ["Br", "8c", 0.0715, 0.7388, 0.9377]], "relaxed_in": "r²SCAN+rVV10", "starting_structure": "a calculated one from the Materials Project"}, "ground_state": {"method": "r²SCAN+rVV10", "program": "dft", "energy_above_hull_meV_per_atom": 0, "magnetic_order": "none"}, "notes_on_the_results": {"notes": ["ε∞ is 6.06 and ε₀ is 9.00, and 1/ε∞ − 1/ε₀, as a mean over directions, is 0.0542. The longitudinal polar modes that screen most lie between 13 and 101 meV. One mean stands for them only roughly.", "Electrons, at Γ: the conductivity mass is 1.0, and α uses ⟨√m⟩² = 1.2. Summed over the polar modes, α is 1.21, and with a mean phonon of 39 meV the length √(ħ/2mω) is 9.1 Å. The polaron is bound by 47.8 meV, and its mass is 1.4. With the band's anisotropy, the coupling is taken to add to the polaron's mass as α = 1.45 would in a round band. By direction and band, the masses run from about 0.73 to 4.3 or more, so one mass stands for them only roughly.", "Holes, at Γ: the conductivity mass is 1.1, and α uses ⟨√m⟩² = 1.4, over 2 bands. Summed over the polar modes, α is 1.30, and with a mean phonon of 38 meV the length √(ħ/2mω) is 8.5 Å. The polaron is bound by 50.2 meV, and its mass is 1.5. With the band's anisotropy, the coupling is taken to add to the polaron's mass as α = 1.54 would in a round band. By direction and band, the masses run from about 0.37 to 4.0 or more, so one mass stands for them only roughly. None of these numbers for the holes counts as a value, since in r²SCAN+rVV10 another valley at a point near k = (0.01, 0.63, 0), or a flat stretch of the band, lies within 0.05 eV of their edge, and the model leaves that out.", "With so narrow a calculated gap, ε∞ and a light band's mass can be far off, and the polarons' values with them."]}, "run_times": {"this_property": ["r²SCAN+rVV10 finite-difference Γ-point phonons with their ground state (6 atoms, 160 k-points): 21 s on 16 vCPUs (AMD EPYC).", "r²SCAN DFPT permittivity and Born charges with their ground state (6 atoms, 160 k-points, further k-points of its own for the field's response): 9 s on 16 vCPUs (AMD EPYC).", "r²SCAN+rVV10 single point with band energies, 3 runs (6 atoms, 81 k-points): from 6 s (bands at 49 k-points) to 10 s (bands at 15 k-points) on 4 vCPUs, summing to 26 s.", "Together these used 9.7 vCPU-minutes."]}}